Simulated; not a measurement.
{"formula": "ZnSnAsP", "space_group": "I2_12_12_1", "property": "phonon spectrum", "method": {"name": "harmonic phonons by finite displacements in r²SCAN", "program": "The DFT code for the forces and phonopy 4.13 for the interpolation, with our own scripts for the force constants and sums", "known_error": "In our tests of r²SCAN on insulators without moments, the highest optical frequency at Γ, without any longitudinal shift, was typically 1.3% from the measured one (91 crystals) and the entropy at 298 K 1.2% (62), with nine in ten within about 6 and 4%, but one soft polar mode was 30% too low."}, "notes": ["The force constants are from frozen waves at 5 distinct wavevectors, on a superlattice that is at least 11 Å across.", "The LO–TO splitting is from Born charges and ε∞ found by perturbation theory with r²SCAN.", "The optical frequencies at Γ are without the shift of the longitudinal modes.", "The sums over the modes are given whether or not the crystal survives to each temperature, and leave out anharmonicity and thermal expansion.", "An instability between the calculated wavevectors could be missed, as could a weak one to a uniform strain.", "The Debye temperature is that of a Debye spectrum with the same mean frequency, and can lie far from the usual one, which rests on the sound waves.", "The dispersion's lines are in the reciprocal axes of the conventional cell, and run from Γ up to the wave that doubles the primitive cell. A point with * is interpolated, which is least sure for the lowest branches, and can make a real mode imaginary. At ζ = 0 the longitudinal modes have their shift for that direction.", "Wavevectors q are in the reciprocal axes of the conventional cell.", "The values leave out spin–orbit coupling."], "values": {"has_imaginary_modes": false, "highest_frequency_cm-1": 338, "optical_frequencies_at_gamma_cm-1": [75, 77, 90, 95, 98, 111, 167, 171, 196, 210, 210, 222, 224, 232, 234, 308, 313, 315, 321, 325, 328], "highest_longitudinal_frequency_at_gamma_cm-1": 335, "frequencies_at_zone_boundary_cm-1": {"q = (1/2, 1/2, 0)": [55, 55, 59, 63, 67, 76, 95, 97, 147, 149, 179, 179, 219, 220, 223, 225, 233, 234, 309, 313, 318, 321, 326, 331], "q = (0, 0, 1)": [59, 61, 67, 72, 72, 76, 78, 82, 118, 132, 186, 194, 219, 219, 220, 232, 234, 245, 307, 316, 319, 320, 321, 336], "q = (1/2, 0, 1/2)": [62, 71, 74, 78, 84, 86, 102, 105, 126, 137, 162, 167, 213, 213, 219, 227, 237, 240, 303, 306, 319, 326, 335, 337], "q = (0, 1/2, 1/2)": [64, 71, 73, 78, 83, 87, 103, 105, 122, 141, 163, 165, 212, 215, 223, 227, 237, 238, 297, 313, 320, 325, 334, 337]}, "dispersion_cm-1": {"(ζ, 0, 0)": {"ζ = 0": [0, 0, 0, 75, 77, 90, 95, 98, 111, 168, 171, 196, 210, 210, 222, 224, 234, 237, 313, 315, 315, 325, 328, 332], "ζ = 1/4*": [36, 46, 59, 79, 83, 86, 92, 98, 111, 164, 165, 186, 212, 213, 215, 226, 236, 238, 306, 310, 320, 326, 331, 335], "ζ = 1/2*": [62, 70, 72, 75, 84, 94, 100, 103, 123, 145, 153, 173, 209, 217, 217, 228, 238, 239, 302, 307, 322, 324, 334, 336], "ζ = 3/4*": [65, 68, 73, 76, 79, 82, 85, 89, 123, 137, 169, 185, 213, 218, 221, 233, 238, 238, 305, 313, 318, 321, 330, 335], "ζ = 1": [59, 61, 67, 72, 72, 76, 78, 82, 118, 132, 186, 194, 219, 219, 220, 232, 234, 245, 307, 316, 319, 320, 321, 336]}, "(0, ζ, 0)": {"ζ = 0": [0, 0, 0, 75, 77, 90, 95, 98, 111, 167, 171, 196, 210, 210, 224, 224, 232, 239, 308, 313, 321, 325, 328, 330], "ζ = 1/4*": [37, 46, 60, 80, 83, 84, 90, 101, 108, 164, 166, 185, 211, 213, 217, 226, 234, 239, 299, 316, 323, 324, 332, 333], "ζ = 1/2*": [65, 69, 73, 74, 85, 92, 100, 102, 121, 150, 151, 172, 208, 218, 222, 228, 235, 240, 296, 313, 320, 327, 331, 337], "ζ = 3/4*": [66, 69, 73, 74, 80, 80, 88, 88, 124, 136, 171, 181, 213, 221, 223, 233, 234, 240, 303, 317, 317, 324, 326, 335], "ζ = 1": [59, 61, 67, 72, 72, 76, 78, 82, 118, 132, 186, 194, 219, 219, 220, 232, 234, 245, 307, 316, 319, 320, 321, 336]}, "(0, 0, ζ)": {"ζ = 0": [0, 0, 0, 75, 77, 91, 95, 98, 111, 167, 171, 196, 210, 210, 222, 231, 232, 234, 308, 315, 321, 323, 325, 335], "ζ = 1/4*": [15, 20, 33, 75, 77, 89, 92, 95, 106, 171, 175, 189, 211, 212, 221, 232, 234, 235, 308, 316, 321, 321, 326, 335], "ζ = 1/2*": [34, 37, 65, 73, 77, 84, 87, 87, 95, 172, 179, 183, 213, 216, 220, 232, 234, 240, 307, 316, 319, 321, 325, 336], "ζ = 3/4*": [50, 52, 69, 75, 78, 79, 80, 86, 97, 151, 185, 191, 217, 219, 219, 232, 234, 244, 307, 316, 318, 320, 323, 336], "ζ = 1": [59, 61, 67, 72, 72, 76, 78, 82, 118, 132, 186, 194, 219, 219, 220, 232, 234, 245, 307, 316, 319, 320, 321, 336]}}, "density_of_states": {"bin_width_cm-1": 20, "percent_of_modes": [0, 1, 4, 14, 13, 3, 2, 3, 9, 1, 9, 16, 0, 0, 1, 11, 13]}, "mean_frequency_cm-1": 188, "mean_frequency_by_element_cm-1": {"Zn": 147, "Sn": 137, "As": 177, "P": 289}, "debye_temperature_of_the_mean_frequency_K": 360, "widest_gap_cm-1": 51, "branch_groups": [{"branches": 12, "range_cm-1": [0, 196], "kinetic_energy_percent": {"Zn": 38, "Sn": 38, "As": 17}}, {"branches": 6, "range_cm-1": [208, 245], "kinetic_energy_percent": {"As": 64, "Sn": 18, "Zn": 16}}, {"branches": 6, "range_cm-1": [296, 338], "kinetic_energy_percent": {"P": 85}}], "zero_point_energy_meV_per_atom": 34.9, "vibrational_free_energy_meV_per_atom": {"50 K": 34, "100 K": 30, "200 K": 12, "298 K": -17, "600 K": -148, "1000 K": -380}, "vibrational_entropy_J_per_K_mol_atoms": {"50 K": 4.0, "100 K": 11.3, "200 K": 23.8, "298 K": 32.6, "600 K": 49.3, "1000 K": 61.8}, "isochoric_heat_capacity_J_per_K_mol_atoms": {"50 K": 7.1, "100 K": 14.4, "200 K": 21.0, "298 K": 23.0, "600 K": 24.4, "1000 K": 24.8}, "isochoric_specific_heat_at_298_K_J_per_g_K": 0.317, "mean_on_site_force_constant_N_per_m": {"Zn": 103, "Sn": 177, "As": 161, "P": 164}, "rms_displacement_along_one_axis_at_298_K_Å": {"Zn": 0.106, "Sn": 0.092, "As": 0.092, "P": 0.092}, "rms_displacement_along_one_axis_at_0_K_Å": {"Zn": 0.048, "Sn": 0.038, "As": 0.041, "P": 0.049}, "rms_displacement_by_axis_at_298_K_Å": {"Zn": {"a": 0.107, "b": 0.106, "c": 0.107}, "Sn": {"a": 0.093, "b": 0.092, "c": 0.092}, "As": {"a": 0.092, "b": 0.094, "c": 0.092}, "P": {"a": 0.091, "b": 0.091, "c": 0.093}}}, "structure": {"cell": {"a": 5.737, "b": 5.766, "c": 11.557}, "sites": [["Zn", "4c", 0, 0.25, 0.1164], ["Sn", "4c", 0, 0.25, 0.6236], ["As", "4a", 0.779, 0, 0.25], ["P", "4b", 0.25, 0.0169, 0]], "relaxed_in": "r²SCAN", "starting_structure": "a calculated one, made by putting other elements into a structure from the Materials Project or the Crystallography Open Database and relaxing it with the learned potential PET-OMat"}, "ground_state": {"method": "r²SCAN", "program": "dft", "energy_above_hull_meV_per_atom": 5, "magnetic_order": "none"}, "notes_on_the_results": {"notes": ["The zone's boundary is listed only where a wave doubles the cell. The softest mode there has 50% of its kinetic energy on Sn, 32% on As and 14% on Zn. Sn moves furthest.", "The remaining notes are on the crystal's structure and ground state.", "At its size, the gap in r²SCAN is typically 20 to 40% too narrow, by our tests, and can be under half the real one."]}, "run_times": {"this_property": ["r²SCAN single point (8 atoms, 288 k-points): 23 s on 4 vCPUs (AMD EPYC).", "r²SCAN single point, 58 runs: from 11 s (8 atoms, 288 k-points) to 30 s (16 atoms, 144 k-points) on 16 vCPUs (AMD EPYC), summing to 22 min.", "r²SCAN DFPT permittivity and Born charges with their ground state (8 atoms, 200 k-points, further k-points of its own for the field's response): 98 s on 16 vCPUs (AMD EPYC).", "phonopy, phonon spectrum and thermal properties from given force constants (8 atoms): 3 s on 4 vCPUs (AMD EPYC).", "phonopy, phonon density of states from given force constants (8 atoms): 2 s on 4 vCPUs (AMD EPYC).", "phonopy, phonon dispersion from given force constants (8 atoms): 2 s on 4 vCPUs (AMD EPYC).", "Together these used 6.4 vCPU-hours."]}}